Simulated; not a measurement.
{"formula": "NaTi8O13", "space_group": "P1", "property": "refractive index and optical absorption", "method": {"name": "r²SCAN+U by independent particles, moved to HSE06's gap, without excitons, local fields, phonons or spin–orbit coupling", "program": "dft", "known_error": "We have no test on magnets, and in our tests on 54 other crystals with direct gaps over 1.2 eV, it missed the refractive index measured below the gap by 3% on average."}, "notes": ["In a magnet one shift for all transitions is crude, and those within an ion's own shell, which colour many such crystals, are missing.", "HSE06 can hold up moments and open a false gap in a compound that is really a metal, as many with one d electron or a mixed valence are.", "The onsets share the error of HSE06's gap. In our tests on seven magnetic oxides of Ti or V, HSE06's gap was 0.9 to 2.2 eV wider than the measured one.", "The remaining notes are on the crystal's structure and ground state.", "r²SCAN+U can choose the wrong magnetic order, or give one to a crystal that really has none.", "A U can give moments to a compound with one d electron that really has none, as it does the metal SrVO₃, and VO₂, whose ions really pair.", "With a U, an order of the d orbitals can distort a crystal far more than it really does."], "caution": "The crystal's structure or ground state is in some doubt; see the notes after the results.", "values": {"refractive_index_at_long_wavelengths": 2.38, "electronic_permittivity": 5.67, "refractive_index_at_589_nm": 2.96, "refractive_index_at_589_nm_by_polarisation": {"at 37° from a": 2.65, "at 52° from b": 2.69, "nearly perpendicular to the ab plane": 3.48}, "birefringence_at_long_wavelengths": 0.141, "birefringence_at_589_nm": 0.83, "abbe_number": null, "onset_of_direct_absorption_at_1_per_μm_eV": 1.61, "onset_above_band_gap_eV": 0.01, "onset_of_direct_absorption_at_10_per_μm_eV": 2.02, "direct_absorption_at_589_nm_per_μm": 14, "efficiency_of_an_ideal_solar_cell_0.5_μm_thick_by_direct_absorption_percent": 28.5}, "structure": {"cell": {"a": 6.502, "b": 6.518, "c": 6.606, "alpha": 74.38, "beta": 74.8, "gamma": 75.14}, "sites": [["Na", "1a", 0, 0, 0], ["Ti", "1a", 0.2569, 0.4062, 0.5875], ["Ti", "1a", 0.322, 0.2176, 0.1708], ["Ti", "1a", 0.452, 0.8091, 0.5172], ["Ti", "1a", 0.5265, 0.6293, 0.1263], ["Ti", "1a", 0.6407, 0.348, 0.7806], ["Ti", "1a", 0.7279, 0.1621, 0.405], ["Ti", "1a", 0.862, 0.7533, 0.7167], ["Ti", "1a", 0.9129, 0.5435, 0.3129], ["O", "1a", 0.0118, 0.2222, 0.2719], ["O", "1a", 0.1798, 0.7167, 0.628], ["O", "1a", 0.237, 0.5143, 0.2531], ["O", "1a", 0.3227, 0.2879, 0.8847], ["O", "1a", 0.4003, 0.1329, 0.4943], ["O", "1a", 0.4043, 0.9082, 0.2034], ["O", "1a", 0.5555, 0.6731, 0.8073], ["O", "1a", 0.5822, 0.4869, 0.4549], ["O", "1a", 0.6233, 0.2917, 0.1038], ["O", "1a", 0.7711, 0.069, 0.7204], ["O", "1a", 0.7762, 0.8409, 0.4141], ["O", "1a", 0.8447, 0.673, 0.0411], ["O", "1a", 0.9404, 0.4415, 0.6398]], "relaxed_in": "r²SCAN+U (U = 1.4 eV on Ti)", "starting_structure": "a calculated one from the Materials Project"}, "ground_state": {"method": "r²SCAN+U", "program": "dft", "energy_above_hull_meV_per_atom": 39, "magnetic_order": "antiferromagnetic"}, "notes_on_the_results": {"notes": ["Every transition is moved up by 0.70 eV, which makes the least direct gap 1.60 eV, as in HSE06. That is also its band gap, to within 0.02 eV.", "The transition across r²SCAN+U's least direct gap is weak: its Kane energy 2|p|²/m is 0.02 eV, as a mean over polarisations. No transition at that point up to 3.0 eV higher has a mean Kane energy of 1 eV.", "Some polarisation reaches 1 per μm at 1.60 eV, and at 1.78 eV all of them do, a spread of 0.17 eV. The first polarisation lies at 12° from b and the last at 32° from b, 22° apart. In between, the strongest absorption falls back to 1.8 per μm, at 1.68 eV.", "Up to 9 eV, the mean ε₂, smoothed, has peaks of 4.7 at 2.5 eV, 1.1 at 4.3 eV and 4.8 at 6.3 eV.", "Light of 589 nm lies above the direct gap, so the index there is the real part of a complex one, which we haven't tested and which can change fast with the wavelength. The mean index doesn't rise from 656 nm to 486, where it is 2.95 and 2.31, so it has no Abbe number.", "Sunlight (AM1.5G) offers 25.5 mA/cm² above the band gap of 1.60 eV, of which a film 500 nm thick on a mirror, with no reflection at its front, absorbs 23.8. With only the radiative loss of a perfect absorber with that gap, a film's efficiency would be 28.5%.", "The remaining notes are on the crystal's structure and ground state.", "The crystal's relaxation began in space group R-3 with 22 atoms in the primitive cell, and didn't keep that symmetry.", "Against the structure on which the magnetic orders were first compared, the lowest one's relaxation strains the crystal by up to 1.8% and shifts atoms by up to 0.56 Å."]}, "run_times": {"this_property": ["HSE06 single point with band energies (44 atoms, 18 k-points, bands at 6 k-points, spin-polarised): 3.0 min on 32 vCPUs (AMD EPYC).", "r²SCAN+U single point with independent-particle optics, 2 runs (44 atoms, 90 k-points, spin-polarised): 7.5 min (1 k-point for the optics, 134 empty bands) and 77 min (197 empty bands) on 16 vCPUs (AMD EPYC).", "Together these used 24 vCPU-hours."]}}